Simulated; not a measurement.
{"material": "amorphous Ge₂₆Sn₁₀Se₆₄", "nominal_atomic_percent": {"Ge": 26.0, "Se": 64.0, "Sn": 10.0}, "how_its_cells_were_made": "A learned potential (a NEP) cooled 6 melts of about 100 atoms (starting temperature 1200 K) at 0.7 K/ps, under 0.3 GPa, and another, PET-MAD, annealed them. VASP, in r²SCAN+rVV10 without spin, then relaxed each glass's atoms and volume at 0 K. The melts were cooled under a load, which was chosen to bring six trial glasses near their measured densities. So fast a quench leaves more disorder than a real glass has, and the composition may really crystallise or unmix.", "cell": "Number 6 of 6. One cell's values scatter about the glass's.", "atoms_in_the_cell": {"Ge": 26, "Se": 64, "Sn": 10}, "structure": {"method": "A learned potential's quench, last relaxed in r²SCAN+rVV10 by our DFT code.", "cubic_cell_side_angstrom": 14.406, "positions_angstrom": {"Ge": [[9.01, 0.7, 10.35], [13.6, 6.21, 6.05], [8.66, 0.76, 2.17], [5.83, 10.5, 10.25], [5.97, 5.04, 0.06], [0.89, 12.78, 3.36], [9.37, 11.49, 10.94], [7.73, 4.31, 7.5], [5.81, 9.88, 6.61], [7.46, 3.86, 11.46], [6.53, 10.6, 1.78], [5.49, 6.89, 11.49], [8.97, 0.91, 6.16], [14.11, 7.46, 13.25], [12.01, 0.76, 8.04], [13.9, 6.82, 2.35], [4.19, 5.74, 7.7], [1.23, 1.71, 2.34], [0.12, 1.06, 10.63], [13.72, 3.46, 3.79], [13.43, 12.14, 6.42], [3.27, 13.53, 10.46], [7.03, 6.72, 2.33], [14.37, 2.96, 13.17], [8.82, 11.71, 0.07], [6.64, 12.25, 4.94]], "Se": [[5.18, 12.18, 6.84], [14.02, 9.76, 12.74], [13.0, 1.12, 12.48], [0.81, 6.92, 4.37], [14.33, 10.03, 7.08], [4.29, 6.41, 13.5], [8.25, 14.01, 7.99], [1.81, 2.72, 0.24], [6.31, 8.82, 8.66], [6.47, 11.8, 14.12], [12.02, 6.5, 13.86], [5.45, 8.52, 1.94], [12.32, 4.29, 13.03], [7.57, 2.76, 5.66], [0.92, 13.2, 10.93], [9.24, 2.83, 12.53], [5.21, 12.07, 3.11], [11.56, 7.31, 10.14], [12.52, 8.7, 2.14], [4.48, 8.46, 5.26], [3.58, 0.28, 8.49], [13.31, 1.38, 2.67], [3.87, 5.92, 10.08], [9.8, 13.92, 0.37], [1.2, 6.96, 0.68], [5.39, 4.93, 2.35], [7.81, 10.21, 5.31], [2.68, 14.24, 2.53], [9.85, 10.07, 9.18], [3.25, 3.63, 7.36], [5.82, 9.16, 12.22], [1.36, 3.02, 11.19], [11.71, 7.51, 5.65], [0.7, 6.4, 11.43], [1.67, 3.41, 3.93], [9.75, 5.41, 7.57], [9.8, 10.23, 12.91], [12.31, 12.8, 8.48], [7.11, 12.42, 10.7], [10.09, 2.35, 2.86], [8.08, 6.08, 0.28], [12.64, 4.85, 2.2], [6.3, 6.04, 6.71], [8.53, 13.72, 4.32], [0.34, 6.42, 8.07], [2.97, 7.66, 6.88], [10.66, 13.42, 11.23], [11.91, 11.55, 4.7], [4.19, 14.38, 12.39], [3.01, 11.19, 14.31], [12.94, 3.91, 5.99], [14.22, 1.58, 8.32], [8.88, 10.55, 2.14], [6.96, 2.86, 9.3], [10.79, 2.14, 9.46], [13.8, 12.72, 1.55], [6.56, 1.31, 1.43], [3.52, 11.13, 9.93], [8.38, 7.16, 4.13], [7.73, 6.19, 11.16], [0.52, 13.77, 5.53], [11.33, 0.98, 5.77], [1.66, 10.59, 3.72], [5.6, 3.22, 12.87]], "Sn": [[7.41, 0.76, 13.34], [4.05, 2.64, 9.72], [2.68, 9.5, 12.3], [13.82, 8.53, 9.8], [12.98, 5.1, 10.01], [10.12, 5.11, 4.81], [13.51, 9.46, 4.57], [0.57, 10.27, 1.08], [1.86, 13.68, 13.85], [9.88, 11.83, 7.14]]}}, "density": {"method": "The volume that VASP's r²SCAN+rVV10 gave after the learned potential's quench.", "known_error": "It was about 4% under the measured density in 32 chalcogenide glasses and films.", "g_per_cm3": 4.52}, "thermal_conductivity": {"method": "Calculated by the harmonic theory of Allen and Feldman, in r²SCAN+rVV10 without spin, by our plane-wave PAW DFT code. That relaxed the cell's atoms again at its volume, to 0.003 eV/Å, and found its force constants by perturbation theory, at 300 eV and Γ. They were interpolated to 4×4×4 wavevectors. The long-ranged forces of the Born charges are left out in this cell, and the levels there are smeared by 0.05 eV. A mode's diffusivity sums its couplings to the others by the heat flux, and we gave that sum's delta function a Gaussian's standard deviation of 0.39 meV, which is four spacings of the lower half of the modes. The modes have Bose–Einstein statistics, and the structure is frozen at every temperature. Anharmonicity, the long free paths of sound waves, any electrons' heat and a film's interfaces are left out.", "known_error": "It usually reads low, and it failed its check on changes. For about 35 chalcogenide glasses and films at room temperature, it gave a median of about 0.75 of the measured value, and 0.6 to 1.15 for eight in ten. Most bulk selenides read about 0.7, as did Ge₂Sb₂Te₅, the best-measured film, while one laboratory's films and two Te-rich glasses mostly read high. It followed the changes among bulk Ge–Ga–Se glasses, but among like tellurides it did worse than assuming none. Other temperatures are unchecked, and many such glasses soften or crystallise below 600 K.", "at_300_k_w_per_m_k": 0.161, "along_x_y_and_z_at_300_k_w_per_m_k": [0.0998, 0.185, 0.199], "by_temperature_w_per_m_k": {"100 K": 0.145, "150 K": 0.154, "200 K": 0.158, "250 K": 0.16, "300 K": 0.161, "400 K": 0.162, "500 K": 0.163, "600 K": 0.163}, "notes_on_the_results": {"cautions": ["Its response to a field was very uneven, or off by over 10% by the program's estimate, so it was run again without the field."]}}, "run_times": ["r²SCAN+rVV10 relaxation, perturbation theory with a field and Allen–Feldman sums in our DFT code (100 atoms): 986 s on 16 vCPUs (AMD EPYC).", "r²SCAN+rVV10 relaxation, perturbation theory and Allen–Feldman sums in our DFT code (100 atoms): 1,197 s on 16 vCPUs (Intel Xeon)."]}